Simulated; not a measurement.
{"formula": "SrNi3Ge2", "space_group": "C2/m", "property": "optical response and colour of a metal", "method": {"name": "r²SCAN", "program": "dft", "known_error": "In our tests on 21 metals, its reflectance near 633 nm missed the measured one by 4 percentage points in the median, but by 19 to 28 in copper, TiN and AuAl₂, and in an earlier test by 38 in VN."}, "notes": ["The spectrum is that of independent particles, without local fields or spin–orbit coupling. The free electrons' damping isn't calculated, but taken as 0.1 eV. The transitions between bands are smeared by 0.1 eV, and their lifetimes, which would smooth peaks and dips, are left out.", "A reflectance is a flat surface's at normal incidence, and the colour is that of its mirror reflection in daylight. They and ε are means over polarisations. The film is free-standing and has that mean ε, and the sunlight is AM1.5G. The sphere is far smaller than the wavelength, and a value for a range is a mean over photon energy.", "The lowest plasmon is taken as the first energy at which ε₁ rises through zero with an ε₂ under 2, or under 5 if that zero is sharp. The strongest peak of energy loss can lie far higher. Over 8 eV ε₁ often grazes zero, so the plasmon can be many eV wide, and another zero could have counted. Its energy hasn't been tested against measurement."], "caution": "The crystal's structure or ground state is in some doubt; see the notes after the results.", "values": {"unscreened_plasma_energy_of_free_electrons_eV": 3.37, "least_unscreened_plasma_energy_over_polarisations_eV": 2.27, "polarisation_of_plasmon_and_onset": "in the direction in which the crystal conducts best", "lowest_plasmon_eV": 14.86, "interband_onset_eV": null, "reflectance_percent": {"450 nm": 42, "550 nm": 50, "633 nm": 57, "650 nm": 58}, "permittivity_at_633_nm": {"ε1": -5.1, "ε2": 11}, "interband_ε2": {"0.5 eV": 87, "0.75 eV": 42, "1 eV": 30, "1.25 eV": 25, "1.5 eV": 17, "2 eV": 11, "3 eV": 8.0, "5 eV": 6.2}, "plasmonic_quality_−ε1/ε2_at_633_nm": 0.45, "colour_CIELAB": {"L*": 76, "a*": 2, "b*": 9, "C*": 9}, "sunlight_absorbed_by_an_opaque_piece_percent": 40, "daylight_through_a_10_nm_film_percent": 40, "width_of_hyperbolic_range_eV": 0.0, "absorption_of_a_small_sphere_in_water_um2_per_um3": {"400 to 700 nm": 26, "700 to 1350 nm": 6.0}, "mean_interband_ε2_from_800_to_2500_nm": 35}, "structure": {"cell": {"a": 15.102, "b": 3.913, "c": 7.318, "beta": 113.74}, "sites": [["Sr", "4i", 0.1528, 0, 0.0683], ["Ni", "4i", 0.0357, 0, 0.3759], ["Ni", "4i", 0.3169, 0, 0.5584], ["Ni", "4i", 0.4155, 0, 0.3608], ["Ge", "4i", 0.1824, 0, 0.6479], ["Ge", "4i", 0.4793, 0, 0.8009]], "relaxed_in": "r²SCAN", "starting_structure": "a calculated one from the Alexandria database"}, "ground_state": {"method": "r²SCAN", "program": "dft", "energy_above_hull_meV_per_atom": 52, "magnetic_order": "none"}, "notes_on_the_results": {"notes": ["The free electrons' plasma energy is 3.37 eV (3.9 along b, 3.7 at 12° from a and 2.3 at 36° from c). The plasmon is given for light polarised in the direction in which the crystal conducts best. That polarisation's ε₁ first rises through zero at 3.83 eV, but with an ε₂ of 5.7 that is too damped to count as a plasmon. The lowest zero that is sharp, or has little loss, is the plasmon at 14.86 eV.", "For light polarised in the direction in which the crystal conducts best, the ε₂ of the transitions between bands is already over 1 at 0.3 eV, the lowest energy that is looked at, so no onset is given. A clear window, in which it stays under 1 just above the plasmon, is looked for only where the plasmon lies under 5 eV.", "At 633 nm, by axis, ε is −7.6 + 12i along b, −7.4 + 9.7i at 12° from a and −0.28 + 12i at 36° from c. Depending on the polarisation, the reflectance runs from 47 to 62%, a contrast of 15 points.", "The absorption of a small sphere of it in water has no strong, clear peak between 0.5 and 5 eV, but rises to 54 μm² per μm³ by 5 eV. The sphere's plasmon needs ε₁ near −3.5 and a small ε₂.", "From 4.60 eV to 7.86 eV, ε₁ is negative for one polarisation and positive for another, and that is the widest of several such stretches. But to count as hyperbolic it has to be larger in size than ε₂ in both, and no such range is 0.05 eV wide. Within that stretch it comes nearest at 6.71 eV, where ε is −0.72 + 5.6i nearly perpendicular to the ab plane and 0.71 + 5.5i at 3° from a.", "The remaining notes are on the crystal's structure and ground state.", "Another structure of this formula, one from the Materials Project in space group P6_3/mmc, lies 48 meV per atom below the crystal."]}, "run_times": {"this_property": ["r²SCAN single point with independent-particle optics (12 atoms, 384 k-points, 194 bands, k·p interpolation between the k-points): 2.7 min on 16 vCPUs (Intel Xeon)."]}}